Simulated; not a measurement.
{"formula": "NdBO3", "space_group": "Pnma", "property": "surface energy and band edges", "of": {"face": "(0 0 1)", "termination": "O, with Nd at 0.12 Å beneath it as cut"}, "method": {"name": "r²SCAN on a slab, with HSE06 for the band edges that are marked so", "program": "our DFT code", "known_error": "In our tests on ten faces, ionisation energies were on average 0.4 eV off in HSE06 and 0.8 in r²SCAN, and up to 1.1 and 1.7 too low (MgO), and seven faces' affinities 0.3 and 0.4 eV off on average, and up to 0.9 and 1.2; the surface energy is untested."}, "notes": ["The band edges are the crystal's own, and leave out the face's states in the gap.", "The cut breaks 20.7 Nd–O (2.40 to 2.58 Å) bonds per nm², for the two new faces together.", "The band edges leave out the 4f levels of Nd, which may really lie in the gap and set the ionisation energy or the affinity.", "The slab is bare and stoichiometric. A learned potential (PET-OMat) chose its cut and starting positions, from which r²SCAN relaxed it, with its middle held. A reconstruction may have been missed.", "The remaining notes are on the crystal's structure and ground state.", "Nd is calculated as trivalent, with its 4f electrons held in the core, so their moment and levels are left out. Its PAW file is pslibrary's, regenerated with an added f projector that was set by agreement with VASP.", "The gap in r²SCAN is usually too narrow, but the 4f levels that are left out, above all Pr's and Tb's, can really lie inside a wide gap, and make the real one narrower still."], "caution": "Some of these results are doubtful; see the notes after them.", "structure": {"cell": {"a": 5.744, "b": 5.048, "c": 8.1}, "sites": [["Nd", "4c", 0.2422, 0.25, 0.0848], ["B", "4c", 0.0832, 0.25, 0.7377], ["O", "4c", 0.099, 0.25, 0.5696], ["O", "8d", 0.0876, 0.0157, 0.8235]], "relaxed_in": "r²SCAN", "starting_structure": "a measured one from the Crystallography Open Database", "slab": {"atoms": 60, "thickness_A": 24.3, "surface_cell": {"a": 5.05, "b": 5.74, "gamma": 90.0}}}, "values": {"surface_energy_J_per_m2": 1.18, "ionisation_energy_eV": 5.35, "electron_affinity_eV": 0.11, "ionisation_energy_hse06_eV": 6.08, "electron_affinity_hse06_eV": -0.3, "gap_at_face_eV": 4.28, "filled_surface_states_above_valence_top_eV": 0.21, "empty_surface_states_below_conduction_bottom_eV": 0.76, "tensile_surface_stress_averaged_over_directions_N_per_m": 0.7, "outer_atoms_move_out_from_slab_middle_A": {"O": 0.06}}, "ground_state": {"method": "r²SCAN", "program": "our DFT code", "energy_above_hull_meV_per_atom": 0, "magnetic_order_without_4f_moments": "none"}, "notes_on_the_results": {"notes": ["The lowest of the face's empty states lies only 0.87 eV under the vacuum level, and so may reach well outside the face."]}, "run_times": {"this_property": ["The learned potential PET-OMat, first guess at the structure, which DFT may not use (20 atoms): 7 s on 4 vCPUs (Intel Xeon).", "The learned potential PET-OMat, screening and relaxations of candidate slabs, 3 runs (at most 128 atoms): from 1.8 min (1 face) to 11 min (14 faces) on 16 vCPUs, summing to 15 min.", "Our DFT code, r²SCAN relaxation in a fixed cell, 6 runs (cell with vacuum): from 12 s (60 atoms, 12 k-points, 5 steps) to 32 s (100 atoms, 8 k-points, 6 steps) on 16 vCPUs, summing to 2.4 min.", "Our DFT code, r²SCAN single point, 7 runs (cell with vacuum): from 13 s (40 atoms, 12 k-points) to 38 s (100 atoms, 12 k-points) on 16 vCPUs, summing to 2.5 min.", "Our DFT code, r²SCAN single point, 5 runs: from 15 s (20 atoms, 48 k-points) to 22 s (40 atoms, 6 k-points, cell with vacuum) on 4 vCPUs (Intel Xeon), summing to 92 s.", "Our DFT code, r²SCAN single point with band energies, 3 runs (cell with vacuum): from 18 s (60 atoms, 12 k-points, bands at 22 k-points) to 82 s (100 atoms, 12 k-points, bands at 18 k-points) on 16 vCPUs, summing to 2.1 min.", "Our DFT code, r²SCAN single point with band energies, 2 runs (20 atoms, bands at 1 k-point): 8 s (24 k-points) and 13 s (32 k-points) on 4 vCPUs (Intel Xeon).", "Our DFT code, HSE06 single point with band energies (20 atoms, 24 k-points, bands at 1 k-point): 37 s on 16 vCPUs (Intel Xeon).", "Our DFT code, HSE06 single point, 3 runs (cell with vacuum): from 4.0 min (40 atoms, 9 k-points) to 15 min (60 atoms, 6 k-points) on 16 vCPUs, summing to 23 min.", "Together these used 12 vCPU-hours.", "These runs were for 3 cuts of its faces together."]}}